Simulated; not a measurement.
{"formula": "Nb8Ru", "space_group": "I4/mmm", "property": "Bader charges", "method": {"name": "r²SCAN, with Bader's analysis of the density", "program": "our DFT code", "known_error": "In our tests on over 100 crystals, our DFT code's and VASP's mean charges of an element differed by 0.01 e in the median, and by about 0.3 e at most, in perchlorates, where our DFT code's match a calculation with all the electrons."}, "notes": ["Sites are numbered by element in the order of the structure's list, and are given only where an element's atoms differ by 0.05 e or more.", "A Bader charge is not an oxidation state: in a salt it's usually smaller, and in an alloy it also counts how the atoms share the space.", "Our own script averages the atoms' charges, and gives any maximum of the density on a bond between two like atoms of a non-metal or metalloid to those atoms.", "Electrons between the atoms, as in an electride, count as an atom's unless the density has a maximum there."], "structure": {"cell": {"a": 9.788, "c": 3.273}, "sites": [["Nb", "8h", 0.3374, 0.3374, 0], ["Nb", "8i", 0.3309, 0, 0], ["Ru", "2a", 0, 0, 0]], "relaxed_in": "r²SCAN", "starting_structure": "a calculated one from the Open Quantum Materials Database"}, "values": {"mean_charges_e": {"Nb": 0.17, "Ru": -1.35}, "charges_of_unlike_sites_e": {"Nb1": 0.27, "Nb2": 0.06}, "mean_basin_volumes_Å3": {"Nb": 17.1, "Ru": 20.1}}, "ground_state": {"method": "r²SCAN", "program": "our DFT code", "energy_above_hull_meV_per_atom": 0, "magnetic_order": "none"}, "run_times": {"this_property": ["Our DFT code, r²SCAN single point with Bader charges (9 atoms, 648 k-points): 25 s on 4 vCPUs (AMD EPYC)."]}}